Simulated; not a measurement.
{"material": "amorphous SiO₂/largely crystalline HfO₂ with an oxide layer of 75% Ti and 25% Dy", "family": "dipole layers between amorphous silica and largely crystalline hafnia", "design": {"dopant": "Dy", "codopant": "Ti", "share": 75}, "added_cations_1e14_per_cm2": {"Dy": 1.81, "Ti": 5.44}, "method": "Learned potentials made this structure. NEP89 quenched the two films, and PET-MAD relaxed them, and then, with every mass set to 25 u, melted the middle of the stack at 5000 K, held it at 3200 K for 4.5 ps, cooled it to 1400 K in 9 ps and then to 100 K, and relaxed it. r²SCAN in our DFT code at 500 eV (PAW, Γ point, dipole correction) then relaxed it for up to 12 steps, towards 0.12 eV/Å. Atoms tagged 0 stayed where the potentials put them, and those tagged 2 moved as one body. The undoped stacks' and crystalline oxides' values were calculated beforehand in our DFT code, with the same PAW files. A threshold shift is the vacuum step of a blank, which is the same stack with a layer of HfO₂, less this stack's. The learned potential is poor for open 4f shells, so it melted Y in place of Dy, and only the DFT relaxation tells the two apart. There Dy is trivalent, with its 4f electrons held in the core, so their levels are left out of the gap.", "check_against_measurements": "This method missed its check: for six elements, differences between mean shifts were 0.32 V off, where 0.25 was allowed and predicting no change gives 0.44. That supports a large change's direction, and not its size. The other quantities are unchecked. Measured with Dy alone, in other stacks: about −0.25 V from a 1 nm cap, of which an unknown share reached the interface (Van Elshocht et al., Journal of Vacuum Science and Technology B 27, 209, 2009). Measured with Ti alone, in other stacks: about +0.25 V for 1 nm of its oxide (Maeng et al., Applied Physics Letters 96, 082905, 2010).", "limits": "There is no silicon channel, gate metal or fixed charge, and the layer was put at the interface by hand. The potentials have no explicit long-range electrostatics. PET-MAD's energies favour large dipoles more than r²SCAN's do, so it probably exaggerates differences between layers. The slab's free faces can set its gap. The melt's height is fixed by an assumed volume for each oxide, which the added thickness mostly repeats.", "note": "This is one small glass. Its step scatters from glass to glass by 0.6 to 1.2 V, depending on the layer, so only the mean of many is a prediction. A state's shares are as our DFT code divides it among the atoms, and another division would give other shares.", "caution": "Some of these results are doubtful; see the notes after them.", "zero_of_the_shifts": "The blank only adds HfO₂ to HfO₂, which should shift nothing, yet its vacuum step lies 0.26 ± 0.05 V from that of the stack with no layer, for an unknown cause. So the zero of these shifts is unsure by about that much, and those from the blank were mostly more negative than the measured ones. This layer's mean shift is negative from the blank and positive from the stack with no layer, so the calculation doesn't show which way it moves a threshold.", "threshold_shift_of_all_cells_V": {"mean": -0.011, "standard_error": 0.064, "cells": 127, "mean_from_the_stack_with_no_layer": 0.257}, "r2SCAN": {"vacuum_step_hafnia_less_silica_eV": -1.555, "slab_gap_eV": 3.278, "highest_filled_state_shares": {"O": 0.95, "Si": 0.0, "Hf": 0.04, "Dy": 0.0, "Ti": 0.0}, "lowest_empty_state_shares": {"O": 0.19, "Si": 0.0, "Hf": 0.04, "Dy": 0.0, "Ti": 0.77}, "threshold_shift_V": 0.807, "largest_force_left_eV_per_angstrom": 0.117, "dopants": {"Dy": {"effective_coordination_number": 5.68, "oxygen_bond_angstrom": 2.288, "share_of_its_oxygens_on_Si": 0.3, "share_of_its_oxygens_on_Hf": 0.6}, "Ti": {"effective_coordination_number": 4.36, "oxygen_bond_angstrom": 1.875, "share_of_its_oxygens_on_Si": 0.21, "share_of_its_oxygens_on_Hf": 0.67}}, "Si_O_Si_bridges": 41, "oxygens_on_one_Si": 14, "O_O_bonds": 0}, "structure_from_the_learned_potentials": {"cell_angstrom": [10.5, 10.5, 29.0], "elements": "O Si Si O Si Si O O O O O O O O Si Si O Si O O Si O Si O O O O O O O O O Si Si Si Si O Si O O O O O O O O O Si Si Si O O Si O Si Si Si O O Si O Si O O O O O O O O Si O O O O Hf O Hf Hf O O Hf O O Hf O O O O O O O O O Hf O O O O Hf Hf O Hf Hf Hf O O Hf O Hf O O Hf Hf Hf O Hf O Hf Hf O Hf O O O O O O O O O O O O Hf O O Hf O O Hf Hf O O O Dy Ti O O O Ti O O Ti O Ti O O Dy Ti O O O Ti O O O", "tags": "00111101010010011110101010000111100000111001111110000100010111100000100121211221211121122222111212121221122221222221121211111112212111122221121211111111111111111111111", "positions_angstrom": [[3.792, 8.636, 7.713], [7.759, 6.128, 5.98], [9.728, 1.258, 9.546], [7.051, 0.059, 12.957], [10.456, 8.757, 9.045], [1.66, 7.749, 11.569], [2.529, 9.743, 5.784], [4.348, 5.323, 9.964], [0.84, 8.974, 7.587], [9.554, 7.409, 8.942], [9.82, 1.981, 8.116], [0.315, 0.647, 6.096], [0.679, 8.486, 10.484], [5.934, 2.507, 5.69], [5.158, 8.145, 8.454], [5.862, 0.816, 12.147], [5.587, 2.198, 12.975], [3.181, 1.126, 9.111], [4.522, 10.406, 12.381], [5.305, 6.587, 8.072], [9.576, 10.325, 15.933], [7.894, 6.068, 7.591], [1.679, 2.322, 11.138], [7.062, 10.428, 5.644], [6.503, 3.218, 9.548], [6.581, 5.103, 5.532], [7.075, 1.338, 7.842], [5.059, 8.904, 5.407], [7.426, 7.683, 5.571], [5.166, 8.013, 10.08], [8.373, 9.36, 15.347], [6.107, 0.897, 10.529], [7.869, 3.6, 10.339], [0.003, 4.905, 6.119], [1.467, 10.311, 6.869], [2.9, 5.617, 5.913], [6.392, 8.9, 7.712], [5.436, 4.038, 5.997], [3.086, 10.399, 10.191], [4.771, 6.567, 12.344], [8.646, 2.152, 10.377], [0.161, 3.307, 5.966], [8.515, 2.015, 5.793], [7.495, 4.206, 11.776], [7.731, 3.71, 14.502], [0.537, 1.411, 10.475], [2.827, 2.457, 9.989], [10.403, 6.061, 16.77], [6.086, 1.709, 9.095], [7.073, 1.446, 6.223], [10.377, 5.223, 7.718], [4.625, 1.343, 8.421], [3.629, 8.592, 6.077], [8.766, 4.81, 9.708], [6.535, 8.962, 6.073], [9.963, 1.967, 6.496], [4.356, 5.309, 8.337], [2.258, 9.064, 12.432], [9.2, 5.596, 5.398], [3.034, 10.35, 11.814], [2.825, 7.219, 10.605], [4.344, 6.745, 10.806], [9.583, 10.145, 9.273], [1.372, 5.433, 5.445], [4.016, 4.548, 5.326], [2.956, 5.472, 7.539], [5.168, 4.098, 7.613], [2.117, 0.875, 7.942], [0.15, 3.033, 14.093], [3.246, 7.139, 5.505], [9.157, 5.873, 8.571], [0.116, 7.485, 16.143], [4.326, 7.446, 23.674], [5.079, 4.669, 15.271], [0.828, 10.261, 23.629], [9.549, 10.074, 19.464], [7.97, 0.935, 19.178], [0.828, 3.641, 22.139], [4.328, 8.892, 22.152], [2.82, 0.948, 18.131], [6.08, 5.056, 21.657], [2.811, 4.99, 19.437], [7.732, 3.773, 20.066], [0.883, 4.938, 16.085], [4.327, 3.64, 22.141], [3.926, 2.402, 15.882], [2.799, 8.63, 17.852], [6.08, 10.306, 21.668], [0.827, 5.006, 23.614], [7.825, 10.26, 23.628], [7.83, 5.007, 23.614], [2.578, 5.055, 21.658], [7.031, 3.08, 16.568], [0.139, 6.026, 18.39], [6.138, 10.194, 19.442], [7.825, 2.202, 23.67], [2.572, 3.705, 17.932], [7.825, 7.447, 23.673], [8.925, 1.318, 15.768], [6.077, 6.302, 23.244], [2.401, 9.926, 19.428], [4.326, 2.2, 23.672], [0.828, 8.894, 22.154], [2.996, 4.745, 16.106], [9.579, 3.173, 15.768], [2.578, 2.526, 21.857], [9.578, 7.78, 21.862], [7.827, 8.894, 22.153], [9.576, 10.306, 21.672], [7.13, 2.621, 18.494], [6.077, 7.779, 21.861], [2.577, 10.307, 21.67], [9.577, 6.301, 23.244], [9.576, 1.059, 23.253], [2.577, 6.302, 23.244], [0.932, 3.934, 19.968], [1.06, 2.416, 18.393], [0.827, 2.203, 23.669], [9.497, 4.871, 19.527], [6.077, 1.055, 23.251], [6.313, 4.708, 18.172], [5.768, 2.67, 14.9], [3.196, 6.71, 15.225], [5.909, 0.753, 15.579], [0.801, 2.208, 16.468], [2.28, 1.275, 12.331], [0.691, 0.888, 19.583], [9.576, 2.527, 21.859], [4.331, 10.258, 23.626], [9.721, 5.346, 13.494], [4.328, 5.006, 23.614], [5.19, 6.974, 19.376], [3.335, 6.055, 17.794], [7.793, 9.072, 19.997], [6.875, 5.247, 16.283], [9.578, 5.055, 21.657], [6.076, 2.527, 21.858], [7.826, 3.642, 22.14], [2.578, 7.781, 21.862], [5.322, 9.502, 17.671], [5.007, 6.79, 14.312], [2.577, 1.057, 23.252], [0.741, 8.901, 20.015], [0.827, 7.447, 23.673], [7.996, 6.26, 19.638], [1.892, 8.538, 15.754], [6.792, 9.885, 14.65], [7.003, 6.221, 14.313], [4.403, 4.144, 20.058], [5.687, 6.902, 16.581], [6.366, 5.585, 19.78], [5.524, 8.657, 14.458], [1.257, 3.75, 11.698], [8.024, 5.035, 13.3], [9.814, 9.969, 17.51], [4.228, 0.658, 16.854], [8.91, 5.333, 16.503], [9.55, 3.256, 18.143], [1.894, 1.644, 14.708], [0.999, 4.693, 13.256], [1.284, 6.555, 12.582], [0.506, 10.239, 15.134], [3.222, 10.399, 15.614], [4.538, 7.665, 17.85], [5.516, 1.469, 18.587], [4.288, 9.43, 20.068], [2.482, 4.106, 14.22]]}, "structure_after_r2SCAN": {"cell_angstrom": [10.5, 10.5, 29.0], "elements": "O Si Si O Si Si O O O O O O O O Si Si O Si O O Si O Si O O O O O O O O O Si Si Si Si O Si O O O O O O O O O Si Si Si O O Si O Si Si Si O O Si O Si O O O O O O O O Si O O O O Hf O Hf Hf O O Hf O O Hf O O O O O O O O O Hf O O O O Hf Hf O Hf Hf Hf O O Hf O Hf O O Hf Hf Hf O Hf O Hf Hf O Hf O O O O O O O O O O O O Hf O O Hf O O Hf Hf O O O Dy Ti O O O Ti O O Ti O Ti O O Dy Ti O O O Ti O O O", "tags": "00111101010010011110101010000111100000111001111110000100010111100000100121211221211121122222111212121221122221222221121211111112212111122221121211111111111111111111111", "positions_angstrom": [[3.792, 8.636, 7.713], [7.759, 6.128, 5.98], [9.722, 1.279, 9.553], [7.106, 0.138, 12.864], [10.465, 8.767, 9.052], [1.69, 7.821, 11.582], [2.529, 9.743, 5.784], [4.327, 5.333, 9.959], [0.84, 8.974, 7.587], [9.574, 7.404, 8.965], [9.82, 1.981, 8.116], [0.315, 0.647, 6.096], [0.704, 8.53, 10.491], [5.934, 2.507, 5.69], [5.158, 8.145, 8.454], [5.893, 0.868, 12.074], [5.638, 2.286, 12.835], [3.181, 1.146, 9.095], [4.54, 10.496, 12.348], [5.305, 6.587, 8.072], [9.634, 10.399, 15.677], [7.894, 6.068, 7.591], [1.695, 2.415, 11.077], [7.062, 10.428, 5.644], [6.488, 3.224, 9.506], [6.581, 5.103, 5.532], [7.075, 1.338, 7.842], [5.059, 8.904, 5.407], [7.426, 7.683, 5.571], [5.186, 8.036, 10.07], [8.45, 9.378, 15.147], [6.136, 0.876, 10.469], [7.844, 3.609, 10.299], [0.003, 4.905, 6.119], [1.467, 10.311, 6.869], [2.9, 5.617, 5.913], [6.392, 8.9, 7.712], [5.436, 4.038, 5.997], [3.081, 10.428, 10.18], [4.877, 6.59, 12.273], [8.622, 2.164, 10.379], [0.161, 3.307, 5.966], [8.515, 2.015, 5.793], [7.381, 4.285, 11.675], [7.749, 3.924, 14.313], [0.538, 1.498, 10.457], [2.845, 2.505, 9.933], [10.5, 6.252, 16.49], [6.082, 1.714, 9.068], [7.073, 1.446, 6.223], [10.377, 5.223, 7.718], [4.625, 1.343, 8.421], [3.629, 8.592, 6.077], [8.779, 4.794, 9.688], [6.535, 8.962, 6.073], [9.963, 1.967, 6.496], [4.356, 5.309, 8.337], [2.292, 9.144, 12.451], [9.2, 5.596, 5.398], [3.049, 10.431, 11.796], [2.852, 7.273, 10.628], [4.363, 6.765, 10.772], [9.601, 10.161, 9.296], [1.372, 5.433, 5.445], [4.016, 4.548, 5.326], [2.956, 5.472, 7.539], [5.168, 4.098, 7.613], [2.117, 0.875, 7.942], [0.114, 3.223, 13.966], [3.246, 7.139, 5.505], [9.157, 5.873, 8.571], [0.194, 7.715, 15.941], [4.39, 7.628, 23.414], [5.177, 4.822, 15.096], [0.893, 10.442, 23.369], [9.609, 10.225, 19.215], [8.033, 1.104, 18.962], [0.892, 3.822, 21.879], [4.393, 9.074, 21.892], [2.868, 1.151, 17.914], [6.144, 5.237, 21.398], [2.864, 5.152, 19.194], [7.802, 3.957, 19.823], [0.998, 5.207, 15.718], [4.391, 3.822, 21.882], [4.051, 2.55, 15.733], [2.875, 8.848, 17.557], [6.144, 10.487, 21.408], [0.891, 5.188, 23.354], [7.89, 10.442, 23.369], [7.894, 5.189, 23.354], [2.642, 5.236, 21.398], [7.234, 3.223, 16.375], [0.264, 6.133, 18.107], [6.209, 10.344, 19.196], [7.889, 2.384, 23.41], [2.605, 3.896, 17.662], [7.889, 7.629, 23.413], [8.903, 1.357, 15.466], [6.141, 6.484, 22.984], [2.454, 10.093, 19.163], [4.39, 2.382, 23.412], [0.892, 9.076, 21.895], [3.083, 4.924, 15.881], [9.486, 3.219, 15.648], [2.642, 2.707, 21.597], [9.642, 7.961, 21.603], [7.892, 9.075, 21.893], [9.64, 10.488, 21.413], [7.167, 2.774, 18.311], [6.141, 7.961, 21.602], [2.641, 10.488, 21.41], [9.641, 6.483, 22.984], [9.64, 1.24, 22.994], [2.641, 6.484, 22.984], [0.99, 4.085, 19.724], [1.135, 2.568, 18.173], [0.892, 2.384, 23.409], [9.572, 5.046, 19.254], [6.141, 1.237, 22.991], [6.323, 4.828, 17.929], [5.863, 2.828, 14.717], [3.283, 6.848, 15.026], [6.0, 0.93, 15.438], [0.756, 2.332, 16.283], [2.295, 1.363, 12.271], [0.738, 1.045, 19.348], [9.641, 2.709, 21.599], [4.396, 10.44, 23.366], [9.703, 5.493, 13.155], [4.393, 5.188, 23.355], [5.26, 7.136, 19.162], [3.381, 6.253, 17.601], [7.858, 9.224, 19.739], [6.979, 5.424, 16.086], [9.642, 5.236, 21.397], [6.14, 2.708, 21.598], [7.89, 3.823, 21.88], [2.642, 7.962, 21.602], [5.427, 9.65, 17.428], [5.112, 6.969, 14.193], [2.642, 1.239, 22.992], [0.808, 9.061, 19.755], [0.892, 7.628, 23.413], [8.059, 6.415, 19.288], [1.982, 8.706, 15.407], [6.859, 10.013, 14.561], [7.102, 6.454, 14.189], [4.46, 4.303, 19.798], [5.753, 7.056, 16.404], [6.425, 5.744, 19.515], [5.521, 8.856, 14.344], [1.312, 3.85, 11.643], [8.008, 5.241, 13.082], [9.86, 10.137, 17.271], [4.298, 0.828, 16.633], [9.009, 5.508, 16.274], [9.586, 3.415, 17.913], [1.95, 1.842, 14.564], [0.996, 4.769, 13.223], [1.348, 6.67, 12.644], [0.557, 10.382, 14.881], [3.252, 10.608, 15.391], [4.589, 7.843, 17.641], [5.566, 1.615, 18.366], [4.343, 9.577, 19.795], [2.556, 4.086, 14.092]]}, "notes_on_the_results": {"known_limit": "Where our DFT code holds a lanthanide's 4f shell in the core, it uses pslibrary's PAW files with an added f projector. That projector was set by agreement with VASP, so a repeat in VASP isn't wholly independent. "}, "run_times": ["melt and quench of 2 cells with the learned potential PET-MAD, 64 runs (167 atoms): 2,048 to 5,146 s each on 4 vCPUs (AMD EPYC, Intel Xeon).", "r²SCAN relaxation in our DFT code, 127 runs (167 atoms): 100 to 1,174 s each on 16 vCPUs (AMD EPYC, Intel Xeon).", "HSE06 single point in our DFT code, 4 runs (167 atoms): 507 to 1,115 s each on 16 vCPUs (AMD EPYC, Intel Xeon)."]}